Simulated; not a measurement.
{"material": "Li(110) on Si₃N₄(0001) (α-silicon nitride structure)", "family": "metal films on ceramics with which they would react", "design": {"metal": "Li(110)", "substrate": "alpha-Si3N4(0001)"}, "interface": "Li(110) on Si₃N₄(0001) (α-silicon nitride structure)", "metal_structure": "bcc", "model": "A clean film on a clean face, at 0 K. It is strained to a common cell with at least six of its atoms to a layer, and never to a smaller one or a multiple of that, even where the two lattices match, so it usually meets the face at many different sites. The work of adhesion is the work to part them, or twice the metal's surface energy if that is less. The contact angle follows from it by the Young–Dupré equation.", "method": "r²SCAN+rVV10 with PAW at 450 eV, in the DFT code. The learned potential PET-MAD searched for the face's reconstruction and the film's placing, and DFT relaxed the lowest that it found, with the ceramic's lower half held and the film's outer layers rigid. There is no dipole correction. Each material's crystal and surface energy, and an insulator's band edges, were calculated once beforehand, and aren't among this design's timed runs.", "check_against_measurements": {"summary": "This method failed its check. On 45 pairs that would react, changes in the work of adhesion were 1.3 J/m² from those of liquid drops, mostly read at second hand, where 0.45 was allowed and predicting none gives 0.94. Under half of the large changes had the right sign. The drops' works were divided by 0.78, for temperature. A real drop lies on the products of its reaction, while this film lies on the unreacted crystal. The angle was not scored, and the height and any barrier are unchecked.", "properties": {}}, "warnings": ["To fit the cell, the film is strained by over 7% in one direction, far more than a thick film would hold. The work to part is that strained film's, while the metal's surface energy, which sets the contact angle and caps the work of adhesion, is the unstrained one."], "caution": "Some of these results are doubtful; see the notes after them.", "work_of_adhesion_J_per_m2": 1.1, "work_to_part_J_per_m2": 1.93, "work_to_part_before_sides_relax_J_per_m2": 3.91, "work_to_part_by_PET_MAD_J_per_m2": 1.78, "contact_angle_degrees": 0, "metal_surface_energy_J_per_m2": 0.55, "ceramic_surface_energy_mean_of_both_faces_J_per_m2": 2.71, "first_layer_above_highest_ceramic_atom_angstrom": 1.08, "first_layer_to_nearest_ceramic_atom": {"Li–N": {"least_angstrom": 1.94, "mean_angstrom": 2.04}, "Li–Si": {"least_angstrom": 2.45, "mean_angstrom": 2.63}}, "in_the_top_angstrom_of_a_cell_of_the_bare_face": "4 N and 3 Si", "area_angstrom2": 103.8, "film_principal_strains": [0.086, 0.0184], "angle_as_laid_between_film_shortest_in_plane_bond_and_face_shortest_repeat_degrees": 10.9, "k_mesh": [3, 2, 1], "electron_barrier_with_HSE06_edges_eV": 3.03, "ceramic_HSE06_gap_on_its_mesh_eV": 6.14, "barrier_range_over_the_middle_atoms_eV": 0.56, "barrier_definition": "The bulk's HSE06 conduction edge, lined up on the electrostatic potential at the slab's middle atoms, less the slab's r²SCAN+rVV10 Fermi level. The range is the span of those atoms' line-ups. That span is between single sites of a thin, relaxed slab, and isn't the mean's error. In 173 test designs the innermost atoms alone moved the mean by at most about 0.25 eV.", "bulk_HSE06_and_r2SCAN_edges_seconds_on_16_CPUs": 224, "crystals": ["Si₃N₄ is indexed in P31c, with a = 7.742 Å, c = 5.614 Å, as DFT relaxed it. It started from the Materials Project's entry mp-2245, which PET-MAD relaxed first."], "structure_relaxed_by_PET_MAD": {"cell_angstrom": [[-3.871, 6.705, 0.0], [-11.613, -6.705, 0.0], [0.0, 0.0, 30.208]], "elements": ["N", "N", "N", "N", "N", "N", "Si", "Si", "Si", "Si", "Si", "Si", "N", "N", "N", "N", "Si", "Si", "Si", "Si", "Si", "Si", "N", "N", "N", "N", "N", "N", "N", "N", "N", "N", "N", "N", "Si", "Si", "Si", "Si", "Si", "Si", "N", "N", "N", "N", "Si", "Si", "Si", "Si", "Si", "Si", "N", "N", "N", "N", "N", "N", "N", "N", "N", "N", "N", "N", "Si", "Si", "Si", "Si", "Si", "Si", "N", "N", "N", "N", "Si", "Si", "Si", "Si", "Si", "Si", "N", "N", "N", "N", "N", "N", "N", "N", "N", "N", "N", "N", "Si", "Si", "Si", "Si", "Si", "Si", "N", "N", "N", "N", "Si", "Si", "Si", "Si", "Si", "Si", "N", "N", "N", "N", "N", "N", "Li", "Li", "Li", "Li", "Li", "Li", "Li", "Li", "Li", "Li", "Li", "Li", "Li", "Li", "Li", "Li", "Li", "Li", "Li", "Li", "Li", "Li", "Li", "Li", "Li", "Li", "Li", "Li", "Li", "Li", "Li", "Li", "Li", "Li", "Li", "Li", "Li", "Li", "Li", "Li", "Li", "Li", "Li", "Li"], "positions_angstrom": [[-5.569, 2.568, 6.002], [-9.44, -4.137, 6.002], [-2.764, 0.285, 5.84], [-10.506, 0.285, 5.84], [-2.72, 3.748, 5.825], [-6.591, -2.956, 5.825], [-1.308, 0.948, 6.092], [-9.05, 0.948, 6.092], [-4.232, 3.606, 6.315], [-8.103, -3.099, 6.315], [-6.131, 0.968, 6.135], [-10.002, -5.737, 6.135], [-11.434, -6.125, 5.5], [-7.563, 0.58, 5.5], [-3.931, -2.194, 6.773], [-11.673, -2.194, 6.773], [-5.474, -2.934, 7.065], [-13.216, -2.934, 7.065], [-3.62, -0.48, 7.026], [-11.362, -0.48, 7.026], [-6.5, 3.534, 7.199], [-10.371, -3.171, 7.199], [-5.12, 4.563, 7.389], [-8.992, -2.142, 7.389], [-8.894, 2.123, 7.353], [-12.765, -4.582, 7.353], [-5.298, 0.027, 7.271], [-13.04, 0.027, 7.271], [-6.613, 2.628, 8.675], [-10.484, -4.077, 8.675], [-6.037, -2.318, 8.635], [-13.779, -2.318, 8.635], [-2.866, -0.332, 8.647], [-10.608, -0.332, 8.647], [-8.056, 1.694, 8.775], [-11.927, -5.011, 8.775], [-6.098, -0.595, 8.722], [-13.84, -0.595, 8.722], [-5.188, 5.599, 8.76], [-9.059, -1.106, 8.76], [-15.472, -0.001, 8.706], [-7.729, -0.001, 8.706], [-3.873, 2.236, 9.574], [-7.744, -4.469, 9.574], [-3.649, 0.549, 9.915], [-11.391, 0.549, 9.915], [-2.522, 3.27, 9.915], [-6.393, -3.435, 9.915], [-5.442, 2.886, 9.915], [-9.313, -3.819, 9.915], [-1.242, 2.114, 10.137], [-8.985, 2.114, 10.137], [-5.29, 0.019, 10.137], [-13.032, 0.019, 10.137], [-5.081, 4.572, 10.137], [-8.952, -2.133, 10.137], [-6.045, 2.305, 11.47], [-9.912, -4.405, 11.476], [-2.825, 0.311, 11.396], [-10.572, 0.3, 11.399], [-2.704, 4.061, 11.477], [-6.574, -2.631, 11.467], [-1.3, 1.116, 11.55], [-9.054, 1.11, 11.547], [-4.175, 4.975, 11.576], [-8.055, -1.729, 11.576], [-6.117, 0.571, 11.57], [-13.853, 0.566, 11.571], [0.002, -0.023, 11.616], [-7.744, -0.021, 11.616], [-7.718, 4.482, 12.417], [-11.595, -2.242, 12.408], [-5.42, -2.896, 12.736], [-13.164, -2.906, 12.762], [-3.632, -0.528, 12.637], [-11.369, -0.555, 12.648], [-6.393, 3.413, 12.76], [-10.279, -3.303, 12.774], [-5.064, 4.532, 12.992], [-8.941, -2.185, 12.989], [-8.953, 2.113, 12.927], [-12.804, -4.604, 12.94], [-5.256, 0.022, 12.96], [-12.998, -0.005, 12.947], [-6.766, 2.668, 14.334], [-10.632, -4.046, 14.365], [-5.878, -2.29, 14.325], [-13.653, -2.308, 14.349], [-2.704, -0.176, 14.052], [-10.431, -0.175, 14.054], [-8.17, 1.619, 14.402], [-12.042, -5.092, 14.436], [-5.911, -0.517, 14.49], [-13.638, -0.536, 14.482], [-5.141, 5.574, 14.38], [-9.012, -1.156, 14.378], [-3.745, 6.645, 14.638], [-7.627, -0.046, 14.609], [-4.05, 2.46, 15.436], [-11.746, 2.518, 15.314], [-3.366, 0.896, 15.251], [-11.151, 0.912, 15.214], [-2.55, 3.397, 15.751], [-6.388, -3.313, 15.694], [-5.708, 3.027, 15.725], [-9.535, -3.683, 15.715], [-1.704, 1.765, 15.658], [-9.406, 1.741, 15.686], [-4.779, -0.114, 15.776], [-12.537, -0.037, 15.721], [-5.528, 4.752, 15.821], [-9.337, -1.942, 15.863], [-3.718, -1.83, 15.103], [-5.016, 1.276, 17.257], [-5.446, -1.294, 17.28], [-6.297, 4.59, 17.584], [-8.561, -0.102, 16.623], [-8.245, -2.603, 17.497], [-8.469, 2.505, 17.336], [-11.458, -1.745, 15.658], [-12.354, -4.582, 17.357], [-13.222, 0.852, 17.28], [-3.946, 5.604, 16.706], [0.137, 0.113, 19.86], [-2.295, 1.955, 19.937], [-3.382, -0.846, 19.98], [-4.718, 3.753, 19.902], [-5.983, 0.727, 19.929], [-6.595, -2.255, 19.918], [-8.003, 2.837, 20.041], [-9.01, -0.411, 19.877], [-10.282, -3.684, 19.59], [-11.47, 1.461, 19.888], [-12.976, -1.778, 19.352], [-1.476, -0.435, 22.252], [-3.939, 1.394, 22.252], [-4.995, -1.654, 22.252], [-6.403, 3.223, 22.252], [-7.458, 0.175, 22.252], [-8.514, -2.873, 22.252], [-9.922, 2.003, 22.252], [-10.978, -1.044, 22.252], [-12.033, -4.092, 22.252], [-13.441, 0.784, 22.252], [-2.883, 4.442, 22.252], [0.284, 0.175, 24.708], [-2.18, 2.003, 24.708], [-3.235, -1.044, 24.708], [-4.643, 3.832, 24.708], [-5.699, 0.784, 24.708], [-6.754, -2.263, 24.708], [-8.162, 2.613, 24.708], [-9.218, -0.435, 24.708], [-10.274, -3.482, 24.708], [-11.681, 1.394, 24.708], [-12.737, -1.654, 24.708]]}, "structure_relaxed_by_DFT": {"cell_angstrom": [[-3.871, 6.705, 0.0], [-11.613, -6.705, 0.0], [0.0, 0.0, 30.208]], "elements": ["N", "N", "N", "N", "N", "N", "Si", "Si", "Si", "Si", "Si", "Si", "N", "N", "N", "N", "Si", "Si", "Si", "Si", "Si", "Si", "N", "N", "N", "N", "N", "N", "N", "N", "N", "N", "N", "N", "Si", "Si", "Si", "Si", "Si", "Si", "N", "N", "N", "N", "Si", "Si", "Si", "Si", "Si", "Si", "N", "N", "N", "N", "N", "N", "N", "N", "N", "N", "N", "N", "Si", "Si", "Si", "Si", "Si", "Si", "N", "N", "N", "N", "Si", "Si", "Si", "Si", "Si", "Si", "N", "N", "N", "N", "N", "N", "N", "N", "N", "N", "N", "N", "Si", "Si", "Si", "Si", "Si", "Si", "N", "N", "N", "N", "Si", "Si", "Si", "Si", "Si", "Si", "N", "N", "N", "N", "N", "N", "Li", "Li", "Li", "Li", "Li", "Li", "Li", "Li", "Li", "Li", "Li", "Li", "Li", "Li", "Li", "Li", "Li", "Li", "Li", "Li", "Li", "Li", "Li", "Li", "Li", "Li", "Li", "Li", "Li", "Li", "Li", "Li", "Li", "Li", "Li", "Li", "Li", "Li", "Li", "Li", "Li", "Li", "Li", "Li"], "positions_angstrom": [[-5.569, 2.568, 6.002], [-9.44, -4.137, 6.002], [-2.764, 0.285, 5.84], [-10.506, 0.285, 5.84], [-2.72, 3.748, 5.825], [-6.591, -2.956, 5.825], [-1.308, 0.948, 6.092], [-9.05, 0.948, 6.092], [-4.232, 3.606, 6.315], [-8.103, -3.099, 6.315], [-6.131, 0.968, 6.135], [-10.002, -5.737, 6.135], [-11.434, -6.125, 5.5], [-7.563, 0.58, 5.5], [-3.931, -2.194, 6.773], [-11.673, -2.194, 6.773], [-5.474, -2.934, 7.065], [-13.216, -2.934, 7.065], [-3.62, -0.48, 7.026], [-11.362, -0.48, 7.026], [-6.5, 3.534, 7.199], [-10.371, -3.171, 7.199], [-5.12, 4.563, 7.389], [-8.992, -2.142, 7.389], [-8.894, 2.123, 7.353], [-12.765, -4.582, 7.353], [-5.298, 0.027, 7.271], [-13.04, 0.027, 7.271], [-6.613, 2.628, 8.675], [-10.484, -4.077, 8.675], [-6.037, -2.318, 8.635], [-13.779, -2.318, 8.635], [-2.866, -0.332, 8.647], [-10.608, -0.332, 8.647], [-8.056, 1.694, 8.775], [-11.927, -5.011, 8.775], [-6.098, -0.595, 8.722], [-13.84, -0.595, 8.722], [-5.188, 5.599, 8.76], [-9.059, -1.106, 8.76], [-15.472, -0.001, 8.706], [-7.729, -0.001, 8.706], [-3.873, 2.236, 9.574], [-7.744, -4.469, 9.574], [-3.649, 0.549, 9.915], [-11.391, 0.549, 9.915], [-2.522, 3.27, 9.915], [-6.393, -3.435, 9.915], [-5.442, 2.886, 9.915], [-9.313, -3.819, 9.915], [-1.242, 2.114, 10.137], [-8.985, 2.114, 10.137], [-5.29, 0.019, 10.137], [-13.032, 0.019, 10.137], [-5.081, 4.572, 10.137], [-8.952, -2.133, 10.137], [-6.05, 2.306, 11.459], [-9.918, -4.403, 11.464], [-2.822, 0.307, 11.39], [-10.568, 0.294, 11.389], [-2.702, 4.067, 11.463], [-6.574, -2.625, 11.455], [-1.302, 1.117, 11.554], [-9.056, 1.112, 11.551], [-4.176, 4.974, 11.582], [-8.056, -1.728, 11.579], [-6.113, 0.573, 11.575], [-13.85, 0.568, 11.575], [0.003, -0.022, 11.603], [-7.743, -0.019, 11.604], [-7.718, 4.482, 12.381], [-11.594, -2.243, 12.384], [-5.417, -2.89, 12.73], [-13.161, -2.901, 12.756], [-3.626, -0.534, 12.638], [-11.365, -0.56, 12.647], [-6.399, 3.418, 12.756], [-10.282, -3.302, 12.774], [-5.067, 4.532, 12.989], [-8.945, -2.182, 12.98], [-8.954, 2.119, 12.917], [-12.808, -4.601, 12.93], [-5.249, 0.025, 12.953], [-12.99, -0.003, 12.938], [-6.774, 2.676, 14.317], [-10.63, -4.051, 14.343], [-5.873, -2.28, 14.305], [-13.657, -2.3, 14.321], [-2.703, -0.187, 14.051], [-10.421, -0.162, 14.036], [-8.176, 1.626, 14.402], [-12.044, -5.088, 14.435], [-5.908, -0.512, 14.492], [-13.632, -0.533, 14.483], [-5.134, 5.57, 14.393], [-9.016, -1.155, 14.379], [-3.742, 6.649, 14.618], [-7.627, -0.04, 14.593], [-4.058, 2.48, 15.336], [-11.753, 2.546, 15.227], [-3.378, 0.915, 15.225], [-11.161, 0.943, 15.168], [-2.567, 3.41, 15.732], [-6.409, -3.295, 15.682], [-5.708, 3.012, 15.716], [-9.542, -3.696, 15.718], [-1.714, 1.776, 15.632], [-9.414, 1.76, 15.662], [-4.778, -0.099, 15.761], [-12.529, -0.008, 15.699], [-5.528, 4.743, 15.823], [-9.344, -1.944, 15.85], [-3.723, -1.821, 15.176], [-5.084, 1.239, 17.29], [-5.458, -1.3, 17.313], [-6.289, 4.565, 17.604], [-8.563, -0.118, 16.646], [-8.305, -2.554, 17.532], [-8.483, 2.454, 17.354], [-11.467, -1.722, 15.806], [-12.384, -4.644, 17.36], [-13.244, 0.857, 17.301], [-3.932, 5.522, 16.807], [0.126, 0.133, 19.866], [-2.303, 1.909, 19.931], [-3.402, -0.87, 19.95], [-4.688, 3.781, 19.926], [-5.944, 0.721, 19.948], [-6.615, -2.265, 19.872], [-8.039, 2.805, 20.045], [-9.015, -0.368, 19.837], [-10.303, -3.681, 19.622], [-11.513, 1.433, 19.865], [-12.985, -1.771, 19.484], [-1.48, -0.436, 22.256], [-3.944, 1.392, 22.256], [-5.0, -1.656, 22.256], [-6.407, 3.221, 22.256], [-7.463, 0.173, 22.256], [-8.519, -2.874, 22.256], [-9.926, 2.002, 22.256], [-10.982, -1.046, 22.256], [-12.038, -4.094, 22.256], [-13.446, 0.783, 22.256], [-2.888, 4.44, 22.256], [0.279, 0.173, 24.713], [-2.184, 2.002, 24.713], [-3.24, -1.046, 24.713], [-4.648, 3.83, 24.713], [-5.703, 0.783, 24.713], [-6.759, -2.265, 24.713], [-8.167, 2.611, 24.713], [-9.222, -0.436, 24.713], [-10.278, -3.484, 24.713], [-11.686, 1.392, 24.713], [-12.742, -1.656, 24.713]]}, "work_of_adhesion_is_capped": "The calculated work to part is larger than the metal's own work of cohesion, so the work of adhesion is the latter. The work to part is the interface's, and a margin of under about 0.1 J/m² doesn't settle which would break first.", "notes_on_the_results": {"known_limit": "The work to part is the strained film's, while the metal's surface energy is the unstrained one. The contact angle, the cap on the work of adhesion and any interface energy therefore mix the two, and may be biased where the strain changes the film's area by over 5%, as it does in this cell. The size of that bias wasn't calculated. Some atoms of the film's first layer have been pulled away from its other layers, to over 1.3 times their distance as laid. Parting the film just behind that layer wasn't calculated.", "warnings": ["The first layer's atoms have moved sideways against one another by 1.2 Å in rms, so that layer has turned or rearranged under the rest of the film, and the results are for that structure. In PET-MAD this placing takes 1.78 J/m² to part, against a median of 1.48 for all 16.", "The ceramic's highest atom, from which the height is taken, is one N that stands 0.28 Å higher than the top of the bare face. It needn't have risen alone.", "Relaxed from where they part, the two sides would give 2.47 J/m². The work to part is less, since a side lies lower when it's relaxed as it was first made.", "In every placing that PET-MAD tried, some atom left its layer, so this interface is not abrupt.", "By PET-MAD's energies of known phases, these two would react, by 0.23 eV an atom. This is their contact before any new phase has grown."]}, "run_times": ["search of a film's placings with PET-MAD (156 atoms): 342 s on 16 vCPUs (AMD EPYC).", "r²SCAN+rVV10 relaxation of a slab, 5 runs (44 to 156 atoms): 24 to 654 s each on 16 vCPUs (AMD EPYC).", "r²SCAN+rVV10 levels of a slab (156 atoms): 38 s on 16 vCPUs (AMD EPYC)."]}